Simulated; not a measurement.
{"series": "Core levels of the products of the adsorption of the chlorosilanes on bare amorphous InGaZnO₄", "what_changes": "the number of Cl", "about": "These values are gathered from the members' own records, and the series may have further members that aren't given here. A pair of members is compared in the methods that have both. The methods disagree on it if two put it in opposite orders, each by more than any stated margin, and it's otherwise too close to tell if one is within that margin. Signs are counted likewise. A percentage is null where the mean size is within the margin. Agreement between methods doesn't show that they're right.", "quantities": [{"quantity": "Si 2p3/2 binding energy from the clean face's vacuum level, in eV", "methods_and_checks": ["Plane-wave PAW DFT in VASP 6.6.1, as the difference of total energies with and without a core hole, corrected on a surface for the hole's periodic images. Each functional takes the same structure, which r²SCAN+rVV10 in our DFT code relaxed, mostly from a learned potential's proposal. Each element's binding energies are tied to one measured line, so the functionals' agreement on their size shows little, and it's their changes between members that test them. The runs have a frozen core, and on our test molecules r²SCAN's 2p shifts of Al, Si, P and S were on average 6 to 7% larger than all-electron PySCF's, by up to 0.6 eV, and some metals' were off by as large a share or more. A small shift whose initial- and final-state parts nearly cancel can be off by a larger one. A member with unlike atoms of an element gives the sort that its note names. Unless the quantity names an element, that atom can be of another element from one member to the next, as the one that binds comes first. Outside metals each face has its own zero, its vacuum level, so a change of binding energy between faces includes that of their potentials, and spectra wouldn't show it as it stands. Members can differ in their site and coverage, and their own records have the known errors."], "members": [{"member": "SiH4", "note": "2p3/2 of Si in SiH3, bonded to 3 H, and to O of the surface; its sort is unchecked against measurements", "r²SCAN": 106.32, "HSE06": 106.37, "PBEsol": 106.2}, {"member": "SiH2Cl2", "note": "2p3/2 of Si in ClH2Si, bonded to 2 H and Cl, and to O of the surface; its sort is unchecked against measurements", "r²SCAN": 108.05, "HSE06": 108.18, "PBEsol": 107.86}, {"member": "SiHCl3", "note": "2p3/2 of Si in Cl2HSi, bonded to H and 2 Cl, and to O of the surface; its sort is unchecked against measurements", "r²SCAN": 108.65, "HSE06": 108.78, "PBEsol": 108.41}, {"member": "SiCl4", "note": "2p3/2 of Si in Cl3Si, bonded to 3 Cl, and to O of the surface; its sort is unchecked against measurements", "r²SCAN": 109.18, "HSE06": 109.31, "PBEsol": 108.88}], "agreement": {"margin": 0.1, "all methods": {"on_each_member's_sign": {"agree": 4, "disagree": 0}, "on_each_pair's_order": {"agree": 6, "disagree": 0}}, "HSE06 against r²SCAN": {"on_each_member's_sign": {"agree": 4, "disagree": 0}, "on_each_pair's_order": {"agree": 6, "disagree": 0}, "mean_difference": 0.11, "mean_absolute_difference_as_percent_of_the_mean_size": 0.1, "mean_absolute_difference_in_changes_between_members_as_percent_of_their_mean_size": 2.6}, "PBEsol against r²SCAN": {"on_each_member's_sign": {"agree": 4, "disagree": 0}, "on_each_pair's_order": {"agree": 6, "disagree": 0}, "mean_difference": -0.213, "mean_absolute_difference_as_percent_of_the_mean_size": 0.2, "mean_absolute_difference_in_changes_between_members_as_percent_of_their_mean_size": 6.4}}}, {"quantity": "shift of the named atom's line from the free molecule's, in eV", "methods_and_checks": ["Plane-wave PAW DFT in VASP 6.6.1, as the difference of total energies with and without a core hole, corrected on a surface for the hole's periodic images. Each functional takes the same structure, which r²SCAN+rVV10 in our DFT code relaxed, mostly from a learned potential's proposal. Each element's binding energies are tied to one measured line, so the functionals' agreement on their size shows little, and it's their changes between members that test them. The runs have a frozen core, and on our test molecules r²SCAN's 2p shifts of Al, Si, P and S were on average 6 to 7% larger than all-electron PySCF's, by up to 0.6 eV, and some metals' were off by as large a share or more. A small shift whose initial- and final-state parts nearly cancel can be off by a larger one. A member with unlike atoms of an element gives the sort that its note names. Unless the quantity names an element, that atom can be of another element from one member to the next, as the one that binds comes first. Outside metals each face has its own zero, its vacuum level, so a change of binding energy between faces includes that of their potentials, and spectra wouldn't show it as it stands. Members can differ in their site and coverage, and their own records have the known errors."], "members": [{"member": "SiH4", "note": "2p3/2 of Si in SiH3, bonded to 3 H, and to O of the surface; counted from free SiH4's Si bonded to 4 H; its sort is unchecked against measurements", "r²SCAN": -0.78, "HSE06": -0.73, "PBEsol": -0.9}, {"member": "SiH2Cl2", "note": "2p3/2 of Si in ClH2Si, bonded to 2 H and Cl, and to O of the surface; counted from free SiH2Cl2's Si bonded to 2 H and 2 Cl; its sort is unchecked against measurements", "r²SCAN": -0.8, "HSE06": -0.71, "PBEsol": -0.88}, {"member": "SiHCl3", "note": "2p3/2 of Si in Cl2HSi, bonded to H and 2 Cl, and to O of the surface; counted from free SiHCl3's Si bonded to H and 3 Cl; its sort is unchecked against measurements", "r²SCAN": -0.89, "HSE06": -0.83, "PBEsol": -0.97}, {"member": "SiCl4", "note": "2p3/2 of Si in Cl3Si, bonded to 3 Cl, and to O of the surface; counted from free SiCl4's Si bonded to 4 Cl; its sort is unchecked against measurements", "r²SCAN": -1.02, "HSE06": -0.97, "PBEsol": -1.1}], "agreement": {"margin": 0.1, "all methods": {"on_each_member's_sign": {"agree": 4, "disagree": 0}, "on_each_pair's_order": {"agree": 3, "disagree": 0, "too_close_to_tell": 3}}, "HSE06 against r²SCAN": {"on_each_member's_sign": {"agree": 4, "disagree": 0}, "on_each_pair's_order": {"agree": 3, "disagree": 0, "too_close_to_tell": 3}, "mean_difference": 0.0625, "mean_absolute_difference_as_percent_of_the_mean_size": 7.2, "mean_absolute_difference_in_changes_between_members_as_percent_of_their_mean_size": 16.0}, "PBEsol against r²SCAN": {"on_each_member's_sign": {"agree": 4, "disagree": 0}, "on_each_pair's_order": {"agree": 3, "disagree": 0, "too_close_to_tell": 3}, "mean_difference": -0.09, "mean_absolute_difference_as_percent_of_the_mean_size": 10.3, "mean_absolute_difference_in_changes_between_members_as_percent_of_their_mean_size": 14.8}}}, {"quantity": "shift from the substrate's own line, of a surface atom that the species has changed, in eV", "methods_and_checks": ["Plane-wave PAW DFT in VASP 6.6.1, as the difference of total energies with and without a core hole, corrected on a surface for the hole's periodic images. Each functional takes the same structure, which r²SCAN+rVV10 in our DFT code relaxed, mostly from a learned potential's proposal. Each element's binding energies are tied to one measured line, so the functionals' agreement on their size shows little, and it's their changes between members that test them. The runs have a frozen core, and on our test molecules r²SCAN's 2p shifts of Al, Si, P and S were on average 6 to 7% larger than all-electron PySCF's, by up to 0.6 eV, and some metals' were off by as large a share or more. A small shift whose initial- and final-state parts nearly cancel can be off by a larger one. A member with unlike atoms of an element gives the sort that its note names. Unless the quantity names an element, that atom can be of another element from one member to the next, as the one that binds comes first. Outside metals each face has its own zero, its vacuum level, so a change of binding energy between faces includes that of their potentials, and spectra wouldn't show it as it stands. Members can differ in their site and coverage, and their own records have the known errors."], "members": [{"member": "SiH4", "note": "1s of surface O bonded to Ga, and to Si of the species; its sort is unchecked against measurements", "r²SCAN": 0.39, "HSE06": 0.37, "PBEsol": 0.38}, {"member": "SiH2Cl2", "note": "2p3/2 of surface Zn bonded to 3 O, and to Cl of the species; its sort is unchecked against measurements", "r²SCAN": 0.51, "HSE06": 0.52, "PBEsol": 0.51}, {"member": "SiHCl3", "note": "2p3/2 of surface Zn bonded to 3 O, and to Cl of the species; its sort is unchecked against measurements", "r²SCAN": 0.48, "HSE06": 0.48, "PBEsol": 0.48}, {"member": "SiCl4", "note": "2p3/2 of surface Zn bonded to 3 O, and to Cl of the species; its sort is unchecked against measurements", "r²SCAN": 0.48, "HSE06": 0.49, "PBEsol": 0.47}], "agreement": {"margin": 0.1, "all methods": {"on_each_member's_sign": {"agree": 4, "disagree": 0}, "on_each_pair's_order": {"agree": 1, "disagree": 0, "too_close_to_tell": 5}}, "HSE06 against r²SCAN": {"on_each_member's_sign": {"agree": 4, "disagree": 0}, "on_each_pair's_order": {"agree": 1, "disagree": 0, "too_close_to_tell": 5}, "mean_difference": 0.0, "mean_absolute_difference_as_percent_of_the_mean_size": 2.2, "mean_absolute_difference_in_changes_between_members_as_percent_of_their_mean_size": null}, "PBEsol against r²SCAN": {"on_each_member's_sign": {"agree": 4, "disagree": 0}, "on_each_pair's_order": {"agree": 1, "disagree": 0, "too_close_to_tell": 5}, "mean_difference": -0.005, "mean_absolute_difference_as_percent_of_the_mean_size": 1.1, "mean_absolute_difference_in_changes_between_members_as_percent_of_their_mean_size": null}}}, {"quantity": "Cl 2p3/2 binding energy from the clean face's vacuum level, in eV", "methods_and_checks": ["Plane-wave PAW DFT in VASP 6.6.1, as the difference of total energies with and without a core hole, corrected on a surface for the hole's periodic images. Each functional takes the same structure, which r²SCAN+rVV10 in our DFT code relaxed, mostly from a learned potential's proposal. Each element's binding energies are tied to one measured line, so the functionals' agreement on their size shows little, and it's their changes between members that test them. The runs have a frozen core, and on our test molecules r²SCAN's 2p shifts of Al, Si, P and S were on average 6 to 7% larger than all-electron PySCF's, by up to 0.6 eV, and some metals' were off by as large a share or more. A small shift whose initial- and final-state parts nearly cancel can be off by a larger one. A member with unlike atoms of an element gives the sort that its note names. Unless the quantity names an element, that atom can be of another element from one member to the next, as the one that binds comes first. Outside metals each face has its own zero, its vacuum level, so a change of binding energy between faces includes that of their potentials, and spectra wouldn't show it as it stands. Members can differ in their site and coverage, and their own records have the known errors."], "members": [{"member": "SiH2Cl2", "note": "2p3/2 of Cl, bonded to Ga of the surface; its sort is unchecked against measurements", "r²SCAN": 204.73, "HSE06": 204.78, "PBEsol": 204.67}, {"member": "SiHCl3", "note": "2p3/2 of Cl in Cl2HSi, bonded to Si, and to Zn of the surface; its sort is unchecked against measurements", "r²SCAN": 206.32, "HSE06": 206.37, "PBEsol": 206.17}, {"member": "SiCl4", "note": "2p3/2 of Cl in Cl3Si, bonded to Si, and to Zn of the surface; its sort is unchecked against measurements", "r²SCAN": 206.35, "HSE06": 206.42, "PBEsol": 206.2}], "agreement": {"margin": 0.1, "all methods": {"on_each_member's_sign": {"agree": 3, "disagree": 0}, "on_each_pair's_order": {"agree": 2, "disagree": 0, "too_close_to_tell": 1}}, "HSE06 against r²SCAN": {"on_each_member's_sign": {"agree": 3, "disagree": 0}, "on_each_pair's_order": {"agree": 2, "disagree": 0, "too_close_to_tell": 1}, "mean_difference": 0.0567, "mean_absolute_difference_as_percent_of_the_mean_size": 0.0, "mean_absolute_difference_in_changes_between_members_as_percent_of_their_mean_size": 1.2}, "PBEsol against r²SCAN": {"on_each_member's_sign": {"agree": 3, "disagree": 0}, "on_each_pair's_order": {"agree": 2, "disagree": 0, "too_close_to_tell": 1}, "mean_difference": -0.12, "mean_absolute_difference_as_percent_of_the_mean_size": 0.1, "mean_absolute_difference_in_changes_between_members_as_percent_of_their_mean_size": 5.6}}}]}